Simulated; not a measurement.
{"formula": "Cr2CAs", "space_group": "R-3m", "property": "orbital make-up of the electronic states", "method": {"name": "r²SCAN, with Löwdin's projections of the states", "program": "our DFT code", "known_error": "In our tests on 61 crystals, our DFT code and VASP agreed within 0.05 eV on a centre and 1 point on a share nine times in ten, but another choice of orbitals often changes a share by 10 to 60% of itself, and typically moves a centre by 0.1 eV, or by 0.3 for an early metal's d and 0.7 for a metal's p."}, "notes": ["Our DFT code projects the states on free atoms' orbitals, made orthogonal by Löwdin's method, and our own script averages over energy, so counts and shares are approximate.", "A shell's centre is the mean energy of the middle 80% of its filled states, over all its element's atoms, and its marks are the means around their 10% and 90% points. Its count includes its share of the bonds, so a formally empty shell has one too.", "Energies are from the Fermi level, and states are counted down to −17 eV. A shell may have gaps between its marks, so its centre is a mean and needn't be a level. Weight in a distant band can pull a mark far out, and the centre too.", "Densities of states are of both spins, and are converged to about 5%, except beside narrow peaks and in dips. Those at the Fermi level are averaged over about 0.1 eV, so beside a steep edge they take in its tail.", "The rest of the states lies in shells that aren't named, such as most elements' outer s, or in no orbital, as between the atoms. Most metals' empty p shells aren't projected on, so their neighbours' counts and shares take in part of that weight.", "The remaining notes are on the crystal's structure and ground state.", "r²SCAN puts the magnetic metals Cr, Fe and Co too low in energy beside many of their compounds, so one that has been made can seem unstable, most of all where that element is among its competing phases.", "r²SCAN can give a metal moments that are too large, or that the real one lacks, and can choose the wrong order."], "caution": "The crystal's structure or ground state is in some doubt; see the notes after the results.", "structure": {"cell": {"a": 3.115, "c": 17.227}, "sites": [["Cr", "6c", 0, 0, 0.275], ["C", "3a", 0, 0, 0], ["As", "3b", 0, 0, 0.5]], "relaxed_in": "r²SCAN", "starting_structure": "a calculated one from the Alexandria database"}, "values": {"filled_shells": {"Cr 3d": {"electrons_per_atom": 5.0, "centre_eV": -2.63, "lower_mark_eV": -6.5, "upper_mark_eV": -0.6}, "C 2p": {"electrons_per_atom": 3.4, "centre_eV": -4.23, "lower_mark_eV": -6.0, "upper_mark_eV": -1.8}, "As 4s": {"electrons_per_atom": 1.6, "centre_eV": -11.46, "lower_mark_eV": -13.4, "upper_mark_eV": -7.3}, "As 4p": {"electrons_per_atom": 3.6, "centre_eV": -3.71, "lower_mark_eV": -6.9, "upper_mark_eV": -0.8}}, "states_at_the_fermi_level_per_eV_per_atom": 0.29, "mean_states_per_eV_per_atom_in_ranges_from_the_fermi_level": {"−1.5 to 0 eV": 0.71, "−0.3 to 0 eV": 0.59, "0 to 0.3 eV": 0.35, "0 to 1.5 eV": 0.58}, "shares_at_the_fermi_level_percent": {"Cr 3d": 61, "As 4p": 27, "C 2p": 7, "As 4s": 2, "the rest": 3}, "states_at_the_fermi_level_per_eV_per_atom_of_its_element": {"Cr 3d": 0.36, "C 2p": 0.086, "As 4s": 0.021, "As 4p": 0.31}}, "ground_state": {"method": "r²SCAN", "program": "our DFT code", "energy_above_hull_meV_per_atom": 112, "magnetic_order": "antiferromagnetic"}, "notes_on_the_results": {"notes": ["Within 1.5 eV of the Fermi level the density of states, per eV and atom and averaged over about 0.1 eV, is highest (1.02) at +1.45 eV. Within 1.5 eV of the Fermi level it is lowest (0.28) at +0.50 eV.", "The remaining notes are on the crystal's structure and ground state.", "Another structure of this formula, one built by analogy with a form of V₂CAs, in space group P6_3/mmc, lies 41 meV per atom below the crystal."]}, "run_times": {"this_property": ["Our DFT code, r²SCAN single point with density of states (8 atoms, 13×13×13 k-mesh, 24×24×24 k-mesh for the density of states, spin-polarised): 70 s on 16 vCPUs (AMD EPYC)."]}}